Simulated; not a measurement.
{"formula": "Ba4Cu3Ge20", "space_group": "Pm-3n", "property": "sound speeds, the Debye temperature, and rough estimates of the thermal conductivity", "method": {"name": "Christoffel's equation for sound, starting from the crystal as relaxed in LDA", "program": "dft", "run_in": "LDA", "by_quantity": ["Debye temperature, longitudinal speed of sound, transverse speed of sound: LDA, from the elastic constants"], "in_general": "The elastic constants, from strained cells in the ground state's own method, give the speeds and the Debye temperature. Cahill's model gives the conductivity of a glass, and Slack's formula a rough one for the crystal, with no scattering calculated and the anharmonicity guessed from Poisson's ratio. In our test on 51 measured crystals, with r²SCAN's elastic constants, Slack's was typically off by a factor of 2.6, either way. The ground state's own program gives the stresses. Our own scripts fit the elastic constants to them, and apply the published formulas."}, "caution": "Some of these results are doubtful; see the notes after them.", "values": {"longitudinal_sound_speed_of_a_polycrystal_in_km/s": 4.2, "shear_sound_speed_of_a_polycrystal_in_km/s": 2.2, "Debye_mean_of_the_sound_speeds_in_km/s": 2.45, "highest_sound_speed_in_any_direction_in_km/s": 4.39, "lowest_sound_speed_in_any_direction_in_km/s": 1.86, "acoustic_impedance_of_a_polycrystal_in_MRayl": 26.4, "Debye_temperature_from_the_elastic_constants_in_K": 262, "least_lattice_thermal_conductivity_at_300_K_by_Cahill's_model_in_W/(m_K)": 0.59, "lattice_thermal_conductivity_at_300_K_by_Slack's_formula_in_W/(m_K)": null}, "structure": {"cell": {"a": 10.507}, "sites": [["Ba", "2a", 0, 0, 0], ["Ba", "6c", 0.25, 0, 0.5], ["Cu", "6d", 0.25, 0.5, 0], ["Ge", "16i", 0.183, 0.183, 0.183], ["Ge", "24k", 0, 0.1197, 0.3183]], "relaxed_in": "LDA", "starting_structure": "a measured one from the Crystallography Open Database"}, "notes_on_the_results": {"notes": ["Sound, from the elastic constants by the DFT code's LDA: in a polycrystal 4.20 km/s lengthwise and 2.20 in shear, from a bulk modulus of 70.5 GPa, a shear modulus of 30.4 GPa and a density of 6.28 g/cm³. Its acoustic impedance is 26.4 MRayl.", "The three waves' speeds in km/s are 3.98, 2.46 and 2.46 along a. Over all directions they range from 1.86 to 4.39.", "Debye temperature: 262 K, from a mean speed of 2.45 km/s, which is over the single crystal's directions and weights the slowest waves most.", "Cahill's model gives 0.59 W/(m K) at 300 K for the conductivity that its lattice would have as a glass, which is roughly the least that it could have.", "In LDA it is a metal, whose electrons carry and scatter heat, so Slack's estimate is left out.", "A strain moves atoms by up to 0.12 Å, so a constant may depend on the strain's size."]}, "run_times": {"this_calculation": ["LDA relaxation in a fixed cell for the elastic constants, 7 runs (54 atoms, 7×7×7 k-mesh): from 70 s (2 steps) to 2.1 h (8 steps) on 16 vCPUs, summing to 6.5 h.", "LDA single point for the elastic constants (54 atoms, 7×7×7 k-mesh): 2.6 min on 16 vCPUs (Intel Xeon).", "Together these used 105 vCPU-hours."]}}